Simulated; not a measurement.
{"formula": "Zr6ON", "space_group": "R-3", "property": "relaxed structure and formation energy", "method": {"name": "r²SCAN", "program": "dft", "known_error": "On compounds other than oxides and halides in our tests, it missed measured formation enthalpies by 0.06 eV per atom and volumes by 1.6% on average. Its competing phases and elements may have used one too. Put on one zero, their energies agreed within 0.13 meV per atom in nine of ten, but about one magnetic run in fifty ended in another state."}, "notes": ["A learned potential took the relaxation's first steps, and DFT finished it. No distortion of lower symmetry was looked for, except any that an order of spins or orbitals brings, so the crystal may be unstable against one.", "The hull is built from a list of measured and predicted phases of these elements, in the same method. Most of those were relaxed by a learned potential and then loosely by DFT, which in a few left the potential's cell as it was.", "In our tests the cohesive energies of 22 transition metals missed by 0.4 eV per atom on average, and a compound carries its elements' errors in proportion.", "The states at the Fermi level are averaged over about 0.1 eV.", "The formation energy is relative to ω-Zr (lower in r²SCAN than its usual form), O₂ molecules and N₂ molecules."], "values": {"formation_energy_eV_per_atom": -1.28, "energy_above_hull_meV_per_atom": 0, "cohesive_energy_eV_per_atom": 6.5, "band_gap_eV": 0.0, "states_at_fermi_level_per_eV_per_atom": 0.56, "unenhanced_sommerfeld_coefficient_mJ_per_K2_per_mol_of_atoms": 1.32, "density_g_per_cm3": 6.61, "volume_Å3_per_atom": 18.13, "magnetic_order": "none", "dimensions_of_bonding": 3, "is_polar": false, "nearest_neighbours_Å": {"Zr–N": 2.25, "Zr–O": 2.28}, "neighbours": {"Zr": "1 N at 2.25 Å, 1 O at 2.28 Å (N–Zr–O 135°) and 12 Zr at 3.18 to 3.39 Å", "O": "6 Zr at 2.28 Å [OZr₆ octahedron]", "N": "6 Zr at 2.25 Å [NZr₆ octahedron]"}, "lowest_mixture_of_other_formulas": [{"formula": "Zr2N", "space_group": "P4_2/mnm", "share_of_atoms": 0.375, "formation_energy_eV_per_atom": -1.38, "structure_is_from": "the Materials Project"}, {"formula": "Zr3O", "space_group": "R-3c", "share_of_atoms": 0.333, "formation_energy_eV_per_atom": -1.52, "structure_is_from": "the Materials Project"}, {"formula": "Zr6O", "space_group": "P-31c", "share_of_atoms": 0.292, "formation_energy_eV_per_atom": -0.875, "structure_is_by_analogy": true}], "energy_above_that_mixture_meV_per_atom": -1}, "structure": {"cell": {"a": 5.658, "c": 15.695}, "sites": [["Zr", "18f", 0.0033, 0.3473, 0.2495], ["O", "3a", 0, 0, 0], ["N", "3b", 0, 0, 0.5]], "relaxed_in": "r²SCAN", "before_relaxation": {"source": "a calculated one from the Alexandria database", "space_group": "R-3", "cell": {"a": 5.673, "c": 15.786}, "sites": [["Zr", "18f", 0.0034, 0.346, 0.2493], ["O", "3a", 0, 0, 0], ["N", "3b", 0, 0, 0.5]]}}, "notes_on_the_results": {"notes": ["Another structure of this formula, one from Alexandria in space group P-31c, lies 2 meV per atom below the crystal, which counts as a tie, and has nearly the same volume.", "No lower state came from starting with parallel spins."]}, "run_times": {"relaxation_and_ground_state": ["The learned potential PET-MAD, first guess at the structure, which DFT may not use (8 atoms): 17 s on 4 vCPUs (AMD EPYC).", "r²SCAN single point, 5 runs (8 atoms): from 10 s (245 k-points, light settings) to 21 s (9×9×9 k-mesh) on 4 vCPUs (AMD EPYC), summing to 76 s.", "r²SCAN relaxation (8 atoms, 320 k-points, 5 steps): 9 s on 16 vCPUs (AMD EPYC).", "r²SCAN single point with band energies (8 atoms, 7×7×7 k-mesh, bands at 294 k-points): 16 s on 16 vCPUs (AMD EPYC).", "Together these used 13 vCPU-minutes."]}}